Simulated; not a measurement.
{"property": "binding energies and charge levels of a defect pair", "host": "β-Ga₂O₃", "formula": "Ga2O3", "space_group": "C2/m", "defect": "Hf on a site of Ga next to Mg on a site of Ga", "symbol": "Hf_Ga–Mg_Ga", "method": "The defects' values and the gaps are calculated by DFT, and not measured. The main ones are the hybrid HSE06's, with PBE0's and r²SCAN's beside them where those were obtained. The program is the DFT code, a plane-wave PAW code, at 420 eV, with one mean-value k-point in each supercell. In every functional the cell is held at r²SCAN's lattice, and the host's sites and the distances between them are r²SCAN's. At each charge r²SCAN relaxed many starts in the small cell (sites, bonds made or broken, spins and random moves), and the best of those in the main cell. HSE06 then relaxed the best few at the charges that might be stable, with further starts where a carrier might settle on one atom. PBE0, whose gap is wider, relaxed HSE06's lowest states again. Charged cells have Kumagai and Oba's correction (Phys. Rev. B 89, 195205), by our own code, with the static permittivity. Band edges are the perfect crystal's in the same functional, a hybrid's from a coarse mesh plus r²SCAN's change to a fine one, and they aren't shifted to the measured gap. As a check of the size, r²SCAN's lowest structures were relaxed again in the large cell. There is no spin–orbit coupling, dispersion term or vibrational energy. Each run's spin is collinear and fixed. Open shells with no net spin were tried only on dangling bonds in a covalent crystal, or where some moments had turned over by themselves. Holes on separate anions were mostly tried only with parallel spins, so their net spin is undecided.", "known_error": "Against 60 measured levels of pairs, most of them in Si and none a deep one in an oxide, this method's HSE06 missed by 0.09 eV on average and by at most 0.42, so close levels or spins may be in the wrong order, and 14 of the 60 came out metastable or at or beyond a band's edge. Against 18 measured binding energies HSE06 missed by 0.21 eV on average and by at most 0.74, nearly always binding too strongly. Other functionals' values weren't checked against measurements. Levels in wide-gap oxides and nitrides are probably less sure, since they move with the share of exact exchange. The large cell moved about 95% of r²SCAN's levels and bindings by 0.09 eV or less, though it tends to move a layered host's further. Searching 61 defects again, with three times the random moves, found a lower state in HSE06 for 5 of them, by 0.2 to 0.5 eV, and at 7 of 183 stable charges.", "definitions": "The two parts are nearest neighbours of their kinds of site, and an interstitial lies beside its partner or on an atom beside it. A binding energy is the separate parts' energy less the pair's, so it's positive where they attract. At a fixed charge the parts share it in the cheapest way that their counted states allow, which may leave a hole (h⁺) or an electron (e⁻) to the crystal. At a given Fermi level each has its own stable charge, and electrons come and go at that level. A neutral defect is the lowest of its neutral state and its charged ones with their carriers given to the crystal, at the band's edge or self-trapped. Each charge has the lowest sites, shape and spin that were found for it, so a level may join states on unlike sites. Levels are thermodynamic. Stable charges, structures and unlabelled values are HSE06's. A level at or just beyond an edge is of a localised state, and may lie inside the real gap, above all where HSE06's is too narrow. Another functional's values are for the same charges, from its own valence band, and may lie outside its own gap. They're left out where no such state was obtained in it, or its lowest isn't counted. A state isn't counted if a carrier has over 30% of its weight spread on the far half of the atoms, so shallow, hydrogen-like levels are missing, and such a donor or acceptor shows as charged across the gap. Nor is one in which the host breaks down at an extreme charge, by joining its anions with more holes than the parts bring or by further atoms leaving their sites, though most that have a milder charge's shape do count, as do most pairs with v_O at +2. Such states weren't searched in full. A state's energy is its cell's less the perfect cell's, with its electrons exchanged at the valence band's top and no reservoir for its atoms. Its nearest atoms are in Å from its middle. An atom's moment is the spin in its share of the cell, which can be a neighbour's dangling bond's. A small v is a vacancy.", "band_gap_eV": {"HSE06": 4.18, "PBE0": 4.9, "r2SCAN": 3.03}, "binding_energies": {"at_fixed_charge": [{"reaction": "Hf_Ga(+1) + Mg_Ga(0) → Hf_Ga–Mg_Ga(+1)", "binding_eV": {"HSE06": 0.25, "PBE0": 0.25, "r2SCAN": 0.24, "r2SCAN_in_the_large_cell": 0.27}}, {"reaction": "Hf_Ga(+1) + Mg_Ga(-1) → Hf_Ga–Mg_Ga(0)", "binding_eV": {"HSE06": 0.56, "PBE0": 0.56, "r2SCAN": 0.56, "r2SCAN_in_the_large_cell": 0.55}}], "by_fermi_level_in_HSE06": [{"fermi_level": "the host's own trapped hole's", "reaction": "Hf_Ga(+1) + Mg_Ga(+1) + e⁻ → Hf_Ga–Mg_Ga(+1)", "binding_eV": {"HSE06": 0.09}}, {"fermi_level": "mid-gap", "reaction": "Hf_Ga(+1) + Mg_Ga(-1) → Hf_Ga–Mg_Ga(0)", "binding_eV": {"HSE06": 0.56}}, {"fermi_level": "the conduction band's bottom", "reaction": "Hf_Ga(+1) + Mg_Ga(-1) → Hf_Ga–Mg_Ga(0)", "binding_eV": {"HSE06": 0.56}}], "between_neutral_defects_in_HSE06": {"binding_eV": {"HSE06": 3.95}, "with_their_carriers_in_the_crystal": ["Hf_Ga(+1)"]}}, "stable_charges_in_HSE06": [1, 0], "charge_transition_levels": [{"transition": "(+1/0)", "above_valence_band_eV": {"HSE06": 0.48, "PBE0": 0.86, "r2SCAN": -0.08, "r2SCAN_in_the_large_cell": -0.04}, "below_conduction_band_in_HSE06_eV": 3.71}], "parts_alone": {"Hf_Ga": {"stable_charges_in_HSE06": [1], "charge_transition_levels": []}, "Mg_Ga": {"stable_charges_in_HSE06": [1, 0, -1], "charge_transition_levels": [{"transition": "(+1/0)", "above_valence_band_eV": {"HSE06": 0.39, "PBE0": 0.77}, "below_conduction_band_in_HSE06_eV": 3.79}, {"transition": "(0/-1)", "above_valence_band_eV": {"HSE06": 0.79, "PBE0": 1.18, "r2SCAN": 0.24, "r2SCAN_in_the_large_cell": 0.24}, "below_conduction_band_in_HSE06_eV": 3.4}]}}, "states": [{"method": "HSE06", "charge": 1, "stable_for_fermi_levels_eV": [0.0, 0.48], "net_spin_μB": 1, "structure": "One Hf lies on a 6-fold site of Ga, with 6 O at 1.97 to 2.18 Å. One Mg lies on a 6-fold site of Ga, with 6 O at 1.98 to 2.12 Å. Those two atoms are 3.04 Å apart. Its largest moments, in μB, are 0.87 on O.", "energy_eV": {"HSE06": -10085.316}, "of_which_Kumagai_Oba_correction_eV": 0.266, "nearest_atoms": ["Hf 0.00 1.52 -0.07", "Mg 0.00 -1.52 0.07", "O 0.39 0.00 -1.27", "O -1.93 -1.51 -0.40", "O 0.36 3.15 -1.24", "O -2.01 1.53 -0.38", "O 1.95 -1.52 0.70", "O -0.14 -3.12 1.40", "O -0.13 0.06 1.46", "O 1.99 1.55 0.66", "O 0.31 -3.12 -1.28", "O -0.15 3.11 1.42"], "next_state_found": {"method": "HSE06", "higher_by_eV": {"HSE06": 0.04}, "net_spin_μB": 1, "structure": "One Hf lies on a 6-fold site of Ga, with 6 O at 1.97 to 2.18 Å. One Mg lies on a 6-fold site of Ga, with 6 O at 1.97 to 2.17 Å. Those two atoms are 3.10 Å apart. Its largest moments, in μB, are 0.65 on O and 0.29 on O."}}, {"method": "HSE06", "charge": 0, "stable_for_fermi_levels_eV": [0.48, 4.18], "net_spin_μB": 0, "structure": "One Hf lies on a 6-fold site of Ga, with 6 O at 1.97 to 2.19 Å. One Mg lies on a 6-fold site of Ga, with 6 O at 1.99 to 2.20 Å. Those two atoms are 3.09 Å apart.", "energy_eV": {"HSE06": -10084.839}, "of_which_Kumagai_Oba_correction_eV": 0, "nearest_atoms": ["Hf -0.01 1.54 -0.03", "Mg 0.01 -1.54 0.03", "O 0.39 0.05 -1.24", "O 0.41 -3.08 -1.17", "O -1.96 -1.44 -0.34", "O -2.02 1.58 -0.35", "O 0.34 3.18 -1.19", "O 1.95 -1.45 0.77", "O -0.14 -3.06 1.46", "O -0.14 0.10 1.49", "O 1.98 1.61 0.70", "O -0.15 3.15 1.45"], "next_state_found": {"method": "HSE06", "higher_by_eV": {"HSE06": 0.11}, "net_spin_μB": 0, "structure": "One Hf lies on a 6-fold site of Ga, with 6 O at 2.02 to 2.16 Å. One Mg lies on a 6-fold site of Ga, with 6 O at 1.98 to 2.19 Å. Those two atoms are 3.17 Å apart."}}], "search": {"charges_tried": [-2, -1, 0, 1, 2], "r2SCAN_relaxations_in_the_small_cell": 341, "r2SCAN_relaxations_in_the_main_cell": 13, "HSE06_relaxations": 11}, "host_crystal": {"lattice": "relaxed in r²SCAN", "primitive_cell_Å": ["0.0000 3.0389 0.0000", "-1.3883 0.0000 5.6397", "6.1273 -1.5195 0.0024"], "atoms_Å": ["Ga 0.7000 0.0000 1.6630", "Ga 4.0390 1.5195 3.9792", "Ga 3.9246 0.0000 1.0480", "Ga 0.8144 1.5195 4.5941", "O 1.1667 0.0000 3.4363", "O 3.5723 1.5195 2.2059", "O 2.0360 0.0000 0.3591", "O 2.7030 1.5195 5.2830", "O 5.0319 0.0000 4.2674", "O -0.2929 1.5195 1.3748"], "static_permittivity_in_r2SCAN_xx_yy_zz": [10.2, 10.4, 12.2], "supercells": {"small": {"atoms": 80, "nearest_image_Å": 9.5}, "main": {"atoms": 170, "nearest_image_Å": 12.6, "matrix": [[-2, -2, -1], [-4, 1, 0], [1, -1, -2]], "k_point": [0.23, -0.188, -0.083]}, "large": {"atoms": 340, "nearest_image_Å": 16.3}}}, "notes_on_the_results": {"notes_with_values_in_HSE06_unless_they_name_another_method": ["In HSE06 the host traps a hole by itself, 0.24 eV from the band's edge, so a further one that a defect holds no more than 0.05 eV deeper isn't counted."]}, "run_times": ["search of many r²SCAN relaxations, four at a time, in the small cell, 8 runs (80 atoms): 776 to 1,475 s each on 16 vCPUs (AMD EPYC).", "r²SCAN relaxation, in the main cell, 14 runs: 52 to 315 s each on 8 vCPUs (AMD EPYC).", "HSE06 band edges, in the primitive cell (10 atoms): 16 s on 32 vCPUs (AMD EPYC).", "r²SCAN band edges, in the primitive cell, 2 runs (10 atoms): 4 to 44 s each on 32 vCPUs (AMD EPYC).", "HSE06 relaxation, in the main cell, 12 runs: 7 to 24 s each on one H100.", "r²SCAN relaxation, in the large cell: 58 s on 32 vCPUs (AMD EPYC).", "r²SCAN relaxation, in the large cell, 2 runs: 6 to 11 s each on one H100.", "PBE0 relaxation, in the main cell, 4 runs: 7 to 11 s each on one H100.", "PBE0 band edges, in the primitive cell (10 atoms): 13 s on 32 vCPUs (AMD EPYC)."]}